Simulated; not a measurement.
{"material": "amorphous ErScO₃ on GaN", "family": "amorphous insulators on GaN and silicon carbide", "design": {"channel": "GaN", "host": "Sc", "guest": "Er", "share": 0.5, "nitrogen": 0}, "what": "one cell of amorphous ErScO₃", "formula": "Er20Sc20O60", "method": "Quenched from the melt with the learned potential PET-MAD, which also gave the vibrations, and relaxed with its cell in r²SCAN (our DFT code). The gap with vibrations is from one snapshot, so its difference from the gap at rest is noisy. A gap is at Γ. It passes over one filled level for every 20 anions, and up to as many empty ones that are spread over fewer than ten atoms. The optical permittivity is from r²SCAN in VASP.", "check_against_measurements": {"summary": "Barriers for holes were compared with 18 photoemission values from three groups, mostly of simple oxides on GaN. A change of insulator within one group's values was 0.63 eV off, against 1.03 eV for predicting no change, but among the metal oxides alone it was hardly better than predicting no change. Barriers for electrons failed the same check (1.6 eV off, no better than no change), and oxynitrides, the interface's own dipole and the other properties are unchecked.", "properties": {"barrier for holes": {"bar": "missed, with an error in a change of 0.63 eV, where 0.5 was allowed and predicting no change gives 1.03", "least_change_taken_as_resolved": "0.65 eV"}}, "failed": {"barrier for electrons": "an error in a change of 1.63 eV, against a bar of 0.50 and 1.60 for predicting no change"}}, "known_limit": "Against 12 measured cases on GaN and SiC, ten of this method's conduction edges were within about 0.8 eV, as often high as low. MgO's was about 3 eV too low, and that of an oxide of Al and Ti 1.5 eV too high. So a change in the barrier for electrons between insulators was no better than predicting none. Where our DFT code holds a lanthanide's 4f shell in the core, it uses pslibrary's PAW files with an added f projector. That projector was set by agreement with VASP, so a repeat in VASP isn't wholly independent.", "caveats": ["The learned potential treated Er as Y. DFT has Er with its 4f shell in the core, so the edges leave out any 4f levels.", "By our own rule, a cell is partly crystallised if its cations' strongest Bragg peak is over half a perfect crystal's. Glassy ones have 0.15 to 0.4 of it, and some lie between.", "The hybrid's gaps of these glasses can miss those of real films by about 2 eV either way. Silica's is 9.9 eV against a measured 8.9 (Afanas'ev and Stesmans, 2000), and MgO's barriers on GaN are 2.3 eV for holes and 0.1 for electrons, against a measured 1.2 and 2.8 (Supardan and colleagues, 2019)."], "quench_ps": 13.8, "partly_crystallised": false, "density_g_cm3": 6.226, "optical_permittivity_zz": 3.921, "gap_ev": {"r2scan": 4.06, "hse06": 5.073, "dielectric_dependent_pbe0": 5.857, "dielectric_dependent_pbe0_with_vibrations": 5.815}, "cations": {"Er": {"anions_around": 6.2, "median_bond_angstrom": 2.253}, "Sc": {"anions_around": 5.6, "median_bond_angstrom": 2.087}}, "largest_force_left_ev_angstrom": 0.039, "structure_from_learned_potential": {"lattice_angstrom": [[11.248, 0.0, 0.0], [0.0, 11.248, 0.0], [0.0, 0.0, 11.248]], "sites_fractional": [["Sc", 0.9358, 0.6129, 0.7487], ["Sc", 0.4547, 0.738, 0.5471], ["O", 0.3984, 0.0932, 0.9047], ["Er", 0.7086, 0.877, 0.5915], ["Er", 0.4936, 0.1223, 0.5682], ["O", 0.3417, 0.0355, 0.6735], ["Sc", 0.207, 0.7312, 0.7537], ["Er", 0.7452, 0.3335, 0.3809], ["O", 0.5995, 0.9392, 0.911], ["O", 0.2862, 0.413, 0.5597], ["Sc", 0.5195, 0.0571, 0.0299], ["O", 0.9807, 0.6124, 0.185], ["Sc", 0.7149, 0.9895, 0.3055], ["Er", 0.6343, 0.8112, 0.0642], ["O", 0.4418, 0.8866, 0.0972], ["O", 0.8331, 0.8124, 0.1218], ["O", 0.8577, 0.9874, 0.667], ["Sc", 0.4471, 0.2673, 0.8691], ["O", 0.5565, 0.544, 0.6464], ["O", 0.8527, 0.3886, 0.2068], ["Er", 0.2432, 0.9826, 0.5027], ["Er", 0.8248, 0.5555, 0.0866], ["Sc", 0.9471, 0.1495, 0.6251], ["O", 0.6093, 0.1963, 0.9474], ["O", 0.8867, 0.1818, 0.9977], ["O", 0.8164, 0.2206, 0.7363], ["O", 0.3029, 0.8579, 0.8463], ["O", 0.3448, 0.3427, 0.2913], ["Er", 0.5359, 0.4915, 0.0343], ["O", 0.991, 0.3865, 0.8464], ["Sc", 0.7182, 0.5879, 0.5834], ["O", 0.3388, 0.1571, 0.4425], ["Er", 0.7518, 0.0618, 0.8282], ["O", 0.0247, 0.7158, 0.4457], ["Er", 0.0406, 0.4287, 0.2257], ["Er", 0.441, 0.946, 0.2889], ["Sc", 0.0451, 0.2408, 0.938], ["Sc", 0.868, 0.0167, 0.0952], ["O", 0.8802, 0.9519, 0.9326], ["Er", 0.1801, 0.6175, 0.5102], ["O", 0.0454, 0.0247, 0.5004], ["O", 0.1391, 0.3715, 0.0666], ["Sc", 0.4731, 0.9328, 0.7833], ["Sc", 0.8157, 0.3708, 0.8211], ["Er", 0.6078, 0.6491, 0.327], ["Sc", 0.4634, 0.4039, 0.592], ["O", 0.6073, 0.0179, 0.684], ["O", 0.1076, 0.237, 0.2904], ["O", 0.171, 0.4961, 0.3536], ["O", 0.4776, 0.2671, 0.6962], ["O", 0.6282, 0.7277, 0.4977], ["O", 0.651, 0.6159, 0.1411], ["O", 0.091, 0.2629, 0.5542], ["O", 0.5294, 0.7847, 0.706], ["O", 0.4263, 0.1189, 0.1839], ["O", 0.1594, 0.1017, 0.0291], ["O", 0.7301, 0.522, 0.4186], ["Sc", 0.2194, 0.295, 0.435], ["Er", 0.7347, 0.2555, 0.0973], ["O", 0.2502, 0.306, 0.8519], ["O", 0.3967, 0.338, 0.0411], ["Sc", 0.4603, 0.6213, 0.7856], ["O", 0.3535, 0.5674, 0.1154], ["O", 0.419, 0.6247, 0.3898], ["O", 0.6837, 0.0194, 0.1188], ["O", 0.5807, 0.0747, 0.3807], ["Sc", 0.1603, 0.964, 0.1536], ["Sc", 0.9771, 0.1228, 0.3569], ["O", 0.61, 0.3263, 0.2299], ["O", 0.4255, 0.8977, 0.4812], ["O", 0.9989, 0.9708, 0.2211], ["O", 0.1464, 0.8166, 0.0642], ["O", 0.8171, 0.4881, 0.6927], ["O", 0.8294, 0.7242, 0.6432], ["O", 0.8688, 0.2097, 0.4702], ["O", 0.6088, 0.8369, 0.2665], ["O", 0.4531, 0.4578, 0.86], ["O", 0.5138, 0.6785, 0.9505], ["Er", 0.2272, 0.0512, 0.8328], ["Er", 0.267, 0.2317, 0.1393], ["O", 0.1831, 0.8171, 0.5914], ["O", 0.0936, 0.5634, 0.6721], ["O", 0.3349, 0.6486, 0.6489], ["O", 0.2464, 0.9412, 0.3026], ["Er", 0.1403, 0.3687, 0.702], ["O", 0.0685, 0.1541, 0.7794], ["Er", 0.986, 0.8511, 0.5871], ["Er", 0.33, 0.7464, 0.0182], ["Sc", 0.4865, 0.2336, 0.3165], ["Er", 0.9481, 0.7812, 0.2864], ["O", 0.5575, 0.3062, 0.4718], ["O", 0.8848, 0.6276, 0.9178], ["O", 0.7222, 0.4196, 0.9792], ["O", 0.034, 0.7755, 0.7812], ["Er", 0.9738, 0.7901, 0.9679], ["O", 0.2644, 0.6139, 0.8829], ["O", 0.8264, 0.1312, 0.2497], ["Sc", 0.3302, 0.5163, 0.2809], ["Sc", 0.2739, 0.4502, 0.9609], ["O", 0.8215, 0.8939, 0.415]]}, "structure_after_r2scan": {"lattice_angstrom": [[11.143, 0.132, 0.163], [0.132, 10.992, 0.216], [0.163, 0.216, 11.34]], "sites_fractional": [["Sc", 0.9318, 0.6062, 0.763], ["Sc", 0.463, 0.7276, 0.5491], ["O", 0.4067, 0.0925, 0.8929], ["Er", 0.7104, 0.8756, 0.5899], ["Er", 0.49, 0.1328, 0.5686], ["O", 0.343, 0.0349, 0.6676], ["Sc", 0.2073, 0.7332, 0.7551], ["Er", 0.7434, 0.328, 0.3716], ["O", 0.605, 0.9364, 0.9111], ["O", 0.2762, 0.4177, 0.5544], ["Sc", 0.5202, 0.0606, 0.0253], ["O", 0.9718, 0.6137, 0.1859], ["Sc", 0.7102, 0.9836, 0.3024], ["Er", 0.6314, 0.8081, 0.0667], ["O", 0.4386, 0.8856, 0.098], ["O", 0.8304, 0.8236, 0.127], ["O", 0.8567, 0.9818, 0.6657], ["Sc", 0.4544, 0.2734, 0.8608], ["O", 0.5572, 0.5477, 0.6386], ["O", 0.8543, 0.3821, 0.2073], ["Er", 0.2451, 0.9824, 0.5014], ["Er", 0.8199, 0.5482, 0.0918], ["Sc", 0.9482, 0.1521, 0.621], ["O", 0.6159, 0.2004, 0.939], ["O", 0.8887, 0.1916, 0.9983], ["O", 0.8196, 0.2173, 0.7371], ["O", 0.3022, 0.8614, 0.846], ["O", 0.3381, 0.3426, 0.2867], ["Er", 0.535, 0.4865, 0.044], ["O", 0.9887, 0.3972, 0.8479], ["Sc", 0.7271, 0.5828, 0.5823], ["O", 0.3375, 0.1589, 0.4441], ["Er", 0.7538, 0.0529, 0.8206], ["O", 0.0328, 0.7213, 0.4427], ["Er", 0.0391, 0.4296, 0.2287], ["Er", 0.4386, 0.9451, 0.2858], ["Sc", 0.0506, 0.2469, 0.9422], ["Sc", 0.8675, 0.0139, 0.0924], ["O", 0.8888, 0.956, 0.931], ["Er", 0.183, 0.6154, 0.516], ["O", 0.0463, 0.0245, 0.5014], ["O", 0.1368, 0.3731, 0.0702], ["Sc", 0.4776, 0.9346, 0.7837], ["Sc", 0.8118, 0.3591, 0.8349], ["Er", 0.6127, 0.6421, 0.3307], ["Sc", 0.4571, 0.4204, 0.5731], ["O", 0.6076, 0.022, 0.6799], ["O", 0.104, 0.2374, 0.294], ["O", 0.1647, 0.4993, 0.3547], ["O", 0.4688, 0.2803, 0.6859], ["O", 0.6388, 0.729, 0.4916], ["O", 0.6475, 0.6143, 0.1452], ["O", 0.083, 0.2705, 0.5575], ["O", 0.535, 0.7857, 0.7012], ["O", 0.4305, 0.1207, 0.1823], ["O", 0.1675, 0.1046, 0.0288], ["O", 0.7396, 0.5146, 0.4188], ["Sc", 0.2109, 0.2988, 0.435], ["Er", 0.7302, 0.2487, 0.0992], ["O", 0.2526, 0.3132, 0.8504], ["O", 0.3935, 0.3304, 0.0403], ["Sc", 0.4661, 0.6206, 0.7894], ["O", 0.3521, 0.5676, 0.1166], ["O", 0.4307, 0.6013, 0.3995], ["O", 0.6808, 0.0284, 0.1156], ["O", 0.5742, 0.0691, 0.3823], ["Sc", 0.1624, 0.9606, 0.1502], ["Sc", 0.9723, 0.1141, 0.3541], ["O", 0.6038, 0.3375, 0.2215], ["O", 0.4111, 0.8786, 0.4673], ["O", 0.9986, 0.969, 0.2195], ["O", 0.1471, 0.8095, 0.068], ["O", 0.8056, 0.4892, 0.7133], ["O", 0.8323, 0.7216, 0.6424], ["O", 0.8671, 0.2092, 0.4666], ["O", 0.6062, 0.8323, 0.2633], ["O", 0.4691, 0.4581, 0.8692], ["O", 0.5167, 0.6802, 0.9525], ["Er", 0.2341, 0.0584, 0.8307], ["Er", 0.2639, 0.2285, 0.1473], ["O", 0.1814, 0.8152, 0.5935], ["O", 0.0901, 0.5637, 0.6732], ["O", 0.337, 0.6405, 0.6511], ["O", 0.2442, 0.9588, 0.2994], ["Er", 0.1378, 0.3667, 0.7036], ["O", 0.0763, 0.1652, 0.781], ["Er", 0.9873, 0.8459, 0.5866], ["Er", 0.333, 0.7468, 0.0147], ["Sc", 0.4844, 0.234, 0.3134], ["Er", 0.9471, 0.7802, 0.288], ["O", 0.5543, 0.3086, 0.4622], ["O", 0.8759, 0.6351, 0.9298], ["O", 0.7212, 0.4192, 0.9894], ["O", 0.0321, 0.771, 0.7887], ["Er", 0.9758, 0.7868, 0.9735], ["O", 0.2753, 0.6167, 0.8835], ["O", 0.8183, 0.1309, 0.251], ["Sc", 0.3275, 0.5191, 0.2835], ["Sc", 0.2746, 0.449, 0.9635], ["O", 0.8238, 0.8963, 0.4141]]}, "run_times": ["r²SCAN and HSE06 on the channel's crystal in our DFT code (4 atoms): 11 s on 16 vCPUs (Intel Xeon).", "melt, quench and vibrations of the glass with PET-MAD, 6 runs (100 atoms): 2,528 to 2,619 s each on 4 vCPUs (AMD EPYC).", "r²SCAN relaxation of the glass in our DFT code, 6 runs (100 atoms): 196 to 622 s each on 16 vCPUs (Intel Xeon).", "levels of the glass in our DFT code, once with HSE06 and twice with dielectric-dependent PBE0, 6 runs (100 atoms): 238 to 430 s each on 16 vCPUs (AMD EPYC, Intel Xeon).", "melt and quench of the insulator on the channel with PET-MAD, 10 runs (282 atoms): 744 to 2,513 s each on 16 vCPUs (AMD EPYC, Intel Xeon).", "r²SCAN relaxation of the stack in our DFT code, 10 runs (372 atoms): 472 to 1,473 s each on 16 vCPUs (AMD EPYC, Intel Xeon)."]}